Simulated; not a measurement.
{"formula": "Hf5Rh6In", "space_group": "Immm", "property": "optical response and colour of a metal", "method": {"name": "r²SCAN", "program": "dft", "known_error": "In our tests on 21 metals, its reflectance near 633 nm missed the measured one by 4 percentage points in the median, but by 19 to 28 in copper, TiN and AuAl₂, and in an earlier test by 38 in VN."}, "notes": ["The spectrum is that of independent particles, without local fields or spin–orbit coupling. The free electrons' damping isn't calculated, but taken as 0.1 eV. The transitions between bands are smeared by 0.1 eV, and their lifetimes, which would smooth peaks and dips, are left out.", "A reflectance is a flat surface's at normal incidence, and the colour is that of its mirror reflection in daylight. They and ε are means over polarisations. The film is free-standing and has that mean ε, and the sunlight is AM1.5G. The sphere is far smaller than the wavelength, and a value for a range is a mean over photon energy. The dip is the lowest clear local minimum from 390 to 750 nm, and its place is only rough.", "The lowest plasmon is taken as the first energy at which ε₁ rises through zero with an ε₂ under 2, or under 5 if that zero is sharp. The strongest peak of energy loss can lie far higher. Over 8 eV ε₁ often grazes zero, so the plasmon can be many eV wide, and another zero could have counted. Its energy hasn't been tested against measurement."], "structure": {"cell": {"a": 4.669, "b": 6.233, "c": 14.129}, "sites": [["Hf", "2a", 0, 0, 0], ["Hf", "4i", 0, 0, 0.3379], ["Hf", "4j", 0.5, 0, 0.1648], ["Rh", "4h", 0, 0.2612, 0.5], ["Rh", "8l", 0, 0.2474, 0.1745], ["In", "2d", 0.5, 0, 0.5]], "relaxed_in": "r²SCAN", "starting_structure": "a calculated one from the Alexandria database"}, "values": {"unscreened_plasma_energy_of_free_electrons_eV": 3.42, "least_unscreened_plasma_energy_over_polarisations_eV": 2.45, "polarisation_of_plasmon_and_onset": "along a", "lowest_plasmon_eV": 12.93, "interband_onset_eV": null, "reflectance_percent": {"450 nm": 37, "550 nm": 40, "633 nm": 46, "650 nm": 47}, "permittivity_at_633_nm": {"ε1": 1.8, "ε2": 14}, "dip_in_reflectance": {"wavelength_nm": 490, "reflectance_percent": 37}, "interband_ε2": {"0.5 eV": 92, "0.75 eV": 43, "1 eV": 26, "1.25 eV": 20, "1.5 eV": 16, "2 eV": 14, "3 eV": 12, "5 eV": 13}, "colour_CIELAB": {"L*": 70, "a*": 5, "b*": 4, "C*": 6}, "sunlight_absorbed_by_an_opaque_piece_percent": 46, "daylight_through_a_10_nm_film_percent": 36, "width_of_hyperbolic_range_eV": 0.0, "absorption_of_a_small_sphere_in_water_um2_per_um3": {"400 to 700 nm": 15, "700 to 1350 nm": 7.0}, "mean_interband_ε2_from_800_to_2500_nm": 34}, "ground_state": {"method": "r²SCAN", "program": "dft", "energy_above_hull_meV_per_atom": 43, "magnetic_order": "none"}, "notes_on_the_results": {"notes": ["The free electrons' plasma energy is 3.42 eV (4.3 along a, 2.5 along b and 3.2 along c). The plasmon is given for light polarised along a, where the crystal conducts best. That polarisation's ε₁ first rises through zero at 1.92 eV, but with an ε₂ of 9.2 that is too damped to count as a plasmon. The lowest zero that is sharp, or has little loss, is the plasmon at 12.93 eV.", "Up to 8 eV, the mean ε₂ of the transitions between bands has a local peak of 17 at 4.2 eV. For light polarised along a, the ε₂ of the transitions between bands is already over 1 at 0.3 eV, the lowest energy that is looked at, so no onset is given. A clear window, in which it stays under 1 just above the plasmon, is looked for only where the plasmon lies under 5 eV.", "At 633 nm, by axis, ε is 0.48 + 9.2i along a, 6.3 + 22i along b and −1.4 + 11i along c. Depending on the polarisation, it reflects 40% along a, 51% along b and 47% along c, a contrast of 12 points by the unrounded values.", "Between 0.5 and 5 eV, a small sphere of it in water absorbs with its most prominent peak at 2.20 eV, where its cross-section for each volume is 16 μm² per μm³ and ε is 1.4 + 9.4i for the polarisation that absorbs most. By 5 eV that cross-section has risen further, to 39. The sphere's plasmon needs ε₁ near −3.5 and a small ε₂.", "From 0.96 eV to 2.08 eV, ε₁ is negative for one polarisation and positive for another, and that is the widest of several such stretches. But to count as hyperbolic it has to be larger in size than ε₂ in both, and no such range is 0.05 eV wide. Within that stretch it comes nearest at 1.70 eV, where ε is −4.3 + 9.8i along a, 8.0 + 19i along b and −4.4 + 13i along c."]}, "run_times": {"this_property": ["r²SCAN single point with independent-particle optics (12 atoms, 320 k-points, 160-point k-mesh for the optics, 241 bands, k·p interpolation between the k-points): 6.0 min on 4 vCPUs (Intel Xeon)."]}}